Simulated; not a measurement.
{"formula": "AgCrS2", "space_group": "P6_3/mmc", "property": "magnetic ground state among collinear orders", "method": {"name": "r²SCAN", "program": "dft", "known_error": "On insulators without a U in our tests, it told rightly whether a magnet has a net moment or is an antiferromagnet in 124 of 135, missed measured ordered moments by 0.4 μB on average, and gave an order to 9 of 22 that really have none. Its competing phases and elements may have used any of our builds. Put on one zero, their energies agreed within 0.13 meV per atom in nine of ten, but about one magnetic run in fifty ended in another state."}, "notes": ["The moments are spins alone, and a site's is that within a sphere whose radius is about 0.4 of its atom's shortest bond."], "caution": "Some of these results are doubtful; see the notes after them.", "structure": {"cell": {"a": 3.527, "c": 14.537}, "sites": [["Ag", "2c", "1/3", "2/3", 0.25], ["Cr", "2a", 0, 0, 0], ["S", "4f", "1/3", "2/3", 0.0875]], "relaxed_in": "r²SCAN", "starting_structure": "a calculated one from the Alexandria database"}, "values": {"magnetic_order": "antiferromagnetic", "kind_of_order_is_decided_in_this_method": true, "net_moment_μB_per_formula_unit": 0.0, "site_moments_μB": {"Cr": [2.75, -2.75], "S": [0.06, -0.06]}, "list_of_orders": [{"order": "the ground state's order (spins opposed in none of the Cr–Cr pairs at 3.53 Å, none at 6.11 Å and all at 7.27 Å)", "energy_meV_per_magnetic_atom": -4.8}, {"order": "spins opposed in none of the Cr–Cr pairs at 3.53 Å, none at 6.11 Å and half at 7.27 Å", "energy_meV_per_magnetic_atom": -2.5}, {"order": "parallel spins", "energy_meV_per_magnetic_atom": 0}, {"order": "spins opposed in 1/3 of the Cr–Cr pairs at 3.53 Å, 2/3 at 6.11 Å and none at 7.27 Å", "energy_meV_per_magnetic_atom": 6.7}]}, "ground_state": {"method": "r²SCAN", "program": "dft", "energy_above_hull_meV_per_atom": 0}, "notes_on_the_results": {"notes": ["By their coarse meshes of k-points, the list's energies can be several meV off.", "Spins are parallel out to 7.05 Å, and opposed in all of the Cr–Cr pairs at 7.27 Å and in all at 8.08 Å. The spins form alternating (001) layers, 7.3 Å apart.", "This is the lowest state found from nine collinear starts. The list's distances and energies, per Cr, are from rougher runs with fewer k-points, on the structure relaxed from parallel spins. With the full k-points, and relaxed only where that promised a gain, this state lies 4.6 meV per Cr below parallel spins. Relaxing this order promised next to no gain, so its structure is the one to which the parallel start relaxed. The list leaves out further states, from +14.4 up.", "Without a U, the gap in r²SCAN of a compound with moments on an open d shell can be several times too narrow."]}}